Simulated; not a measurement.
{"material": "AgNbO₃/YInO₃ on YInO₃(001)", "family": "junctions of perovskite oxides", "design": {"substrate": "YInO3", "face": "001", "first": "AgNbO3", "second": "YInO3"}, "junction": "AgNbO₃/YInO₃ on YInO₃(001)", "structure": "perovskite", "substrate": "YInO₃", "face": "(001)", "method": {"program": "dft", "version": "0.2.0 for most permittivities and relaxations of superlattices", "settings": "PAW at 520 eV. Each layer is relaxed in r²SCAN as a strained bulk crystal. Its band edges are those of a dielectric-dependent hybrid, which is PBE0 with its share of exact exchange set once to the inverse of the layer's electronic permittivity in r²SCAN. r²SCAN adds the shifts from a finer k-mesh and from spin–orbit coupling. The potentials at the atoms of an r²SCAN superlattice line up the two layers, whose middles are held while the interfaces relax, and the barriers are the mean of its two interfaces'."}, "check_against_measurements": {"summary": "The barrier for holes was compared with five measured junctions (Schafranek et al., 2011; Treske et al., 2015; Baniecki et al., 2017; Kim et al., 2019; Hoffmann et al., 2026), which are too few for a verdict. Two of the five are photoemission values that their authors think 0.3 and 0.4 eV too small, and two more junctions were left out since laboratories disagree. Its mean error was 0.58 eV in a value, more than the measured values' mean size of 0.34 eV, and 0.43 eV in a change between two junctions, which beats predicting no change (0.73 eV) only through one of the five. Two barriers calculated as 1.1 eV were measured as 0.16 and 0.30 eV, and one calculated as −0.54 eV as 0.15 eV. HSE06, which hadn't been chosen beforehand, did better on the same five, with 0.37 eV in a value and 0.16 eV in a change. The barrier for electrons did worse than predicting no change, with a mean error of 1.2 eV on six junctions, whose values were derived from valence offsets and gaps, or from tunnelling fits that their authors call underestimates (Kim et al., 2017 and 2019; Cho et al., 2021). Alloys and the gaps are unchecked.", "properties": {"barrier for holes": {"bar": "missed, with too few cases, an error in a change of 0.43 eV, against a bar of 0.35 and 0.73 for predicting no change, and an error in a value of 0.58 eV, against a bar of 0.17", "least_change_taken_as_resolved": "0.75 eV"}}, "failed": {"barrier for electrons": "an error in a change of 0.83 eV, against a bar of 0.13 and 0.27 for predicting no change"}}, "warnings": "An alloy is one small ordered cell, the interfaces are undoped, and the atoms don't vibrate. Whether a layer could be grown, or would relax its strain, separate or take another structure, is untested. Each bulk layer keeps a centre of inversion, so a ferroelectric is calculated unpolarised. The superlattice's free planes can polarise. In five junctions with a titanate, barring their moves in the plane changed the r²SCAN line-up by up to 0.05 eV. Relaxed in the DFT code's r²SCAN, eleven alloys' lattice constants lay from 0.1% below to 0.8% above the interpolated ones, so an alloy's strains can be out by that much. Two B cations in equal amounts are in rock-salt order, whose gap may be far from a random alloy's. The layers share an AO plane at one interface and a BO₂ plane at the other, and the barriers are the mean of the two. Those planes leave no charge even where the cations' valences differ, so any electron gas is left out.", "definitions": "The barrier for electrons is the second layer's conduction edge less the first's, and that for holes is the first's valence edge less the second's. Of the four methods, the last is the result, and the only one that the check against measurements speaks of. The substrate only sets the lattice in the plane. Strain is positive under tension, against a lattice that in an alloy is interpolated linearly between calculated ones.", "barriers_from_the_first_layer_into_the_second_eV": {"r²SCAN": {"electrons": 1.713, "holes": 0.131}, "HSE06": {"electrons": 1.679, "holes": 0.05}, "dielectric-dependent hybrid": {"electrons": 1.88, "holes": 0.602}, "that hybrid with spin–orbit coupling": {"electrons": 1.882, "holes": 0.687}}, "calculated_alignment": "straddling (type I)", "layers": [{"material": "AgNbO₃", "is_an_ordered_model_of_an_alloy": false, "strains_along_the_cell_vectors_in_the_plane_percent": [2.18, 2.18], "principal_strains_in_the_plane_percent": [2.18, 2.18], "strain_along_the_growth_percent": -1.22, "mean_bonds_A": {"Nb–O": 2.008}, "mean_B_O_B_angles_degrees": {"in the plane": 165.3, "across the plane": 157.6}, "electronic_permittivity_r2scan": 7.08, "share_of_exact_exchange": 0.141, "orbitals_of_the_edges_r2scan": {"valence": {"O 2p": 0.612, "Ag 4d": 0.388}, "conduction": {"Nb 4d": 0.999}}, "gap_eV": {"r²SCAN": 1.514, "HSE06": 2.475, "dielectric-dependent hybrid": 2.315, "that hybrid with spin–orbit coupling": 2.229}, "structure_before_relaxing_A": {"symbols": ["O", "O", "O", "O", "O", "O", "O", "O", "O", "O", "O", "O", "Nb", "Nb", "Nb", "Nb", "Ag", "Ag", "Ag", "Ag"], "cell": [[5.676, 0.0, 0.0], [0.0, 5.676, 0.0], [0.0, 0.0, 7.755084]], "positions": [[1.2771, 1.5609, -0.193876], [4.1151, 1.2771, 0.193876], [1.5609, 4.3989, -0.193876], [4.3989, 4.1151, 0.193876], [0.283802, 0.0, 1.938771], [2.554198, 2.838, 1.938771], [1.2771, 1.5609, 4.071418], [4.1151, 1.2771, 3.683666], [1.5609, 4.3989, 4.071418], [4.3989, 4.1151, 3.683666], [-0.283802, 0.0, 5.816313], [3.121802, 2.838, 5.816313], [0.0, 0.0, 0.0], [2.838, 2.838, 0.0], [0.0, 0.0, 3.877542], [2.838, 2.838, 3.877542], [2.838, 0.0, 1.938771], [0.0, 2.838, 1.938771], [2.838, 0.0, 5.816313], [0.0, 2.838, 5.816313]]}, "structure_after_relaxing_A": {"symbols": ["O", "O", "O", "O", "O", "O", "O", "O", "O", "O", "O", "O", "Nb", "Nb", "Nb", "Nb", "Ag", "Ag", "Ag", "Ag"], "cell": [[5.676, 0.0, 0.0], [0.0, 5.676, 0.0], [0.0, 0.0, 7.759796]], "positions": [[1.41874, 1.419186, 7.501357], [4.25674, 1.418814, 0.258439], [1.41926, 4.257186, 7.501357], [4.25726, 4.256814, 0.258439], [0.383433, 7.5e-05, 1.939949], [2.454567, 2.838075, 1.939949], [1.41874, 1.419186, 4.138337], [4.25674, 1.418814, 3.621459], [1.41926, 4.257186, 4.138337], [4.25726, 4.256814, 3.621459], [5.292567, -7.5e-05, 5.819847], [3.221433, 2.837925, 5.819847], [0.0, 0.0, -0.0], [2.838, 2.838, -0.0], [-0.0, 0.0, 3.879898], [2.838, 2.838, 3.879898], [2.862429, 0.000143, 1.939949], [-0.024429, 2.838143, 1.939949], [2.813571, -0.000143, 5.819847], [0.024429, 2.837857, 5.819847]]}}, {"material": "YInO₃", "is_an_ordered_model_of_an_alloy": false, "strains_along_the_cell_vectors_in_the_plane_percent": [0.0, 0.0], "principal_strains_in_the_plane_percent": [0.0, 0.0], "strain_along_the_growth_percent": 0.61, "mean_bonds_A": {"In–O": 2.167}, "mean_B_O_B_angles_degrees": {"in the plane": 138.5, "across the plane": 132.1}, "electronic_permittivity_r2scan": 4.23, "share_of_exact_exchange": 0.236, "orbitals_of_the_edges_r2scan": {"valence": {"O 2p": 0.943, "In 4d": 0.054}, "conduction": {"O 2s": 0.267, "O 2p": 0.134, "In 5s": 0.339, "Y 4s": 0.01, "Y 5s": 0.247}}, "gap_eV": {"r²SCAN": 3.358, "HSE06": 4.203, "dielectric-dependent hybrid": 4.798, "that hybrid with spin–orbit coupling": 4.797}, "structure_before_relaxing_A": {"symbols": ["O", "O", "O", "O", "O", "O", "O", "O", "O", "O", "O", "O", "In", "In", "In", "In", "Y", "Y", "Y", "Y"], "cell": [[5.676, 0.0, 0.0], [0.0, 5.676, 0.0], [0.0, 0.0, 8.027]], "positions": [[1.2771, 1.5609, -0.200677], [4.1151, 1.2771, 0.200677], [1.5609, 4.3989, -0.200677], [4.3989, 4.1151, 0.200677], [0.283797, 0.0, 2.00675], [2.554203, 2.838, 2.00675], [1.2771, 1.5609, 4.214177], [4.1151, 1.2771, 3.812823], [1.5609, 4.3989, 4.214177], [4.3989, 4.1151, 3.812823], [-0.283797, 0.0, 6.02025], [3.121797, 2.838, 6.02025], [0.0, 0.0, 0.0], [2.838, 2.838, 0.0], [0.0, 0.0, 4.0135], [2.838, 2.838, 4.0135], [2.838, 0.0, 2.00675], [0.0, 2.838, 2.00675], [2.838, 0.0, 6.02025], [0.0, 2.838, 6.02025]]}, "structure_after_relaxing_A": {"symbols": ["O", "O", "O", "O", "O", "O", "O", "O", "O", "O", "O", "O", "In", "In", "In", "In", "Y", "Y", "Y", "Y"], "cell": [[5.676, 0.0, 0.0], [0.0, 5.676, 0.0], [0.0, 0.0, 8.076173]], "positions": [[1.080197, 1.755893, 7.485109], [3.918197, 1.082107, 0.591064], [1.757803, 4.593893, 7.485109], [4.595803, 3.920107, 0.591064], [0.806085, 0.391867, 2.019043], [2.031915, 3.229867, 2.019043], [1.080197, 1.755893, 4.629151], [3.918197, 1.082107, 3.447022], [1.757803, 4.593893, 4.629151], [4.595803, 3.920107, 3.447022], [4.869915, -0.391867, 6.05713], [3.644085, 2.446133, 6.05713], [0.0, -0.0, 0.0], [2.838, 2.838, 0.0], [-0.0, -0.0, 4.038087], [2.838, 2.838, 4.038087], [2.939238, -0.329197, 2.019043], [-0.101238, 2.508803, 2.019043], [2.736762, 0.329197, 6.05713], [0.101238, 3.167197, 6.05713]]}}], "superlattice": {"thicknesses_A": {"AgNbO₃": 21.3, "YInO₃": 26.2}, "atoms_held": [1, 3, 6, 8, 11, 14, 17, 20, 23, 26, 29, 31, 34, 36, 39, 42, 45, 48, 51, 53, 56, 59, 63, 66, 70, 73, 76, 79, 82, 85, 89, 92, 95, 98, 102, 105, 108, 111, 115, 118], "structure_before_relaxing_A": {"symbols": ["O", "O", "O", "O", "O", "O", "O", "O", "O", "O", "O", "O", "O", "O", "O", "O", "O", "O", "O", "O", "O", "O", "O", "O", "O", "O", "O", "O", "O", "O", "O", "O", "O", "Nb", "Nb", "Nb", "Nb", "Nb", "Nb", "Nb", "Nb", "Nb", "Nb", "Nb", "Ag", "Ag", "Ag", "Ag", "Ag", "Ag", "Ag", "Ag", "Ag", "Ag", "Ag", "O", "O", "O", "O", "O", "O", "O", "O", "O", "O", "O", "O", "O", "O", "O", "O", "O", "O", "O", "O", "O", "O", "O", "O", "O", "O", "O", "O", "O", "O", "O", "O", "O", "O", "O", "O", "O", "O", "O", "In", "In", "In", "In", "In", "In", "In", "In", "In", "In", "In", "In", "In", "Y", "Y", "Y", "Y", "Y", "Y", "Y", "Y", "Y", "Y", "Y", "Y", "Y"], "cell": [[5.676, 0.0, 0.0], [0.0, 5.676, 0.0], [0.0, 0.0, 47.587001]], "positions": [[1.41874, 1.419186, 47.328562], [1.41874, 1.419186, 7.501357], [1.41874, 1.419186, 15.261153], [4.25674, 1.418814, 8.018235], [4.25674, 1.418814, 15.778031], [1.41926, 4.257186, 47.328562], [1.41926, 4.257186, 7.501357], [1.41926, 4.257186, 15.261153], [4.25726, 4.256814, 8.018235], [4.25726, 4.256814, 15.778031], [0.383433, 7.5e-05, 1.939949], [0.383433, 7.5e-05, 9.699745], [0.383433, 7.5e-05, 17.459541], [2.454567, 2.838075, 1.939949], [2.454567, 2.838075, 9.699745], [2.454567, 2.838075, 17.459541], [1.41874, 1.419186, 4.138337], [1.41874, 1.419186, 11.898133], [1.41874, 1.419186, 19.657929], [4.25674, 1.418814, 3.621459], [4.25674, 1.418814, 11.381255], [4.25674, 1.418814, 19.141051], [1.41926, 4.257186, 4.138337], [1.41926, 4.257186, 11.898133], [1.41926, 4.257186, 19.657929], [4.25726, 4.256814, 3.621459], [4.25726, 4.256814, 11.381255], [4.25726, 4.256814, 19.141051], [5.292567, 5.675925, 5.819847], [5.292567, 5.675925, 13.579643], [3.221433, 2.837925, 5.819847], [3.221433, 2.837925, 13.579643], [3.221433, 2.837925, 21.339439], [0.0, 0.0, -0.0], [0.0, 0.0, 7.759796], [0.0, 0.0, 15.519592], [2.838, 2.838, 7.759796], [2.838, 2.838, 15.519592], [0.0, 0.0, 3.879898], [0.0, 0.0, 11.639694], [0.0, 0.0, 19.39949], [2.838, 2.838, 3.879898], [2.838, 2.838, 11.639694], [2.838, 2.838, 19.39949], [2.862429, 0.000143, 1.939949], [2.862429, 0.000143, 9.699745], [2.862429, 0.000143, 17.459541], [5.651571, 2.838143, 1.939949], [5.651571, 2.838143, 9.699745], [5.651571, 2.838143, 17.459541], [2.813571, 5.675857, 5.819847], [2.813571, 5.675857, 13.579643], [0.024429, 2.837857, 5.819847], [0.024429, 2.837857, 13.579643], [0.024429, 2.837857, 21.339439], [1.080197, 1.755893, 22.767418], [1.080197, 1.755893, 30.843591], [1.080197, 1.755893, 38.919764], [3.918197, 1.082107, 23.949546], [3.918197, 1.082107, 32.025719], [3.918197, 1.082107, 40.101892], [3.918197, 1.082107, 0.591064], [1.757803, 4.593893, 22.767418], [1.757803, 4.593893, 30.843591], [1.757803, 4.593893, 38.919764], [4.595803, 3.920107, 23.949546], [4.595803, 3.920107, 32.025719], [4.595803, 3.920107, 40.101892], [4.595803, 3.920107, 0.591064], [0.806085, 0.391867, 25.377525], [0.806085, 0.391867, 33.453698], [0.806085, 0.391867, 41.529871], [2.031915, 3.229867, 25.377525], [2.031915, 3.229867, 33.453698], [2.031915, 3.229867, 41.529871], [1.080197, 1.755893, 27.987633], [1.080197, 1.755893, 36.063806], [1.080197, 1.755893, 44.139979], [3.918197, 1.082107, 26.805504], [3.918197, 1.082107, 34.881677], [3.918197, 1.082107, 42.95785], [1.757803, 4.593893, 27.987633], [1.757803, 4.593893, 36.063806], [1.757803, 4.593893, 44.139979], [4.595803, 3.920107, 26.805504], [4.595803, 3.920107, 34.881677], [4.595803, 3.920107, 42.95785], [4.869915, 5.284133, 21.339439], [4.869915, 5.284133, 29.415612], [4.869915, 5.284133, 37.491785], [4.869915, 5.284133, 45.567958], [3.644085, 2.446133, 29.415612], [3.644085, 2.446133, 37.491785], [3.644085, 2.446133, 45.567958], [0.0, 0.0, 23.358482], [0.0, 0.0, 31.434655], [0.0, 0.0, 39.510828], [2.838, 2.838, 23.358482], [2.838, 2.838, 31.434655], [2.838, 2.838, 39.510828], [2.838, 2.838, -0.0], [0.0, 0.0, 27.396569], [0.0, 0.0, 35.472742], [0.0, 0.0, 43.548915], [2.838, 2.838, 27.396569], [2.838, 2.838, 35.472742], [2.838, 2.838, 43.548915], [2.939238, 5.346803, 25.377525], [2.939238, 5.346803, 33.453698], [2.939238, 5.346803, 41.529871], [5.574762, 2.508803, 25.377525], [5.574762, 2.508803, 33.453698], [5.574762, 2.508803, 41.529871], [2.736762, 0.329197, 21.339439], [2.736762, 0.329197, 29.415612], [2.736762, 0.329197, 37.491785], [2.736762, 0.329197, 45.567958], [0.101238, 3.167197, 29.415612], [0.101238, 3.167197, 37.491785], [0.101238, 3.167197, 45.567958]]}, "structure_after_relaxing_A": {"symbols": ["O", "O", "O", "O", "O", "O", "O", "O", "O", "O", "O", "O", "O", "O", "O", "O", "O", "O", "O", "O", "O", "O", "O", "O", "O", "O", "O", "O", "O", "O", "O", "O", "O", "Nb", "Nb", "Nb", "Nb", "Nb", "Nb", "Nb", "Nb", "Nb", "Nb", "Nb", "Ag", "Ag", "Ag", "Ag", "Ag", "Ag", "Ag", "Ag", "Ag", "Ag", "Ag", "O", "O", "O", "O", "O", "O", "O", "O", "O", "O", "O", "O", "O", "O", "O", "O", "O", "O", "O", "O", "O", "O", "O", "O", "O", "O", "O", "O", "O", "O", "O", "O", "O", "O", "O", "O", "O", "O", "O", "In", "In", "In", "In", "In", "In", "In", "In", "In", "In", "In", "In", "In", "Y", "Y", "Y", "Y", "Y", "Y", "Y", "Y", "Y", "Y", "Y", "Y", "Y"], "cell": [[5.676, 0.0, 0.0], [0.0, 5.676, 0.0], [0.0, 0.0, 47.587001]], "positions": [[1.084355, 1.415082, 46.994578], [1.41874, 1.419186, 7.501357], [1.528529, 1.292148, 15.229521], [4.25674, 1.418814, 8.018235], [4.407336, 1.543522, 15.787973], [1.591755, 4.416007, 46.946078], [1.41926, 4.257186, 7.501357], [1.308033, 4.127289, 15.244747], [4.25726, 4.256814, 8.018235], [4.104511, 4.379836, 15.778987], [0.384804, 0.002638, 1.907435], [0.383433, 7.5e-05, 9.699745], [0.396913, -0.079606, 17.446676], [2.431159, 2.851697, 2.015117], [2.454567, 2.838075, 9.699745], [2.438158, 2.735202, 17.453384], [1.626748, 1.181732, 4.157164], [1.41874, 1.419186, 11.898133], [1.294855, 1.451163, 19.733411], [4.425549, 1.527824, 3.626459], [4.25674, 1.418814, 11.381255], [4.083526, 1.137359, 19.12095], [1.223531, 4.05251, 4.155247], [1.41926, 4.257186, 11.898133], [1.776506, 4.490753, 19.795855], [4.13464, 4.373662, 3.6291], [4.25726, 4.256814, 11.381255], [4.466445, 4.015731, 18.988726], [5.307002, 5.708506, 5.818945], [5.292567, 5.675925, 13.579643], [3.200585, 2.881205, 5.826946], [3.221433, 2.837925, 13.579643], [3.375389, 2.607886, 21.171136], [-0.089731, -0.084109, 0.029653], [0.0, 0.0, 7.759796], [0.020469, 0.207635, 15.515001], [2.838, 2.838, 7.759796], [2.822455, 3.047098, 15.506357], [-0.021446, -0.262845, 3.906994], [0.0, 0.0, 11.639694], [-0.03318, 0.1464, 19.392261], [2.870843, 2.557488, 3.855886], [2.838, 2.838, 11.639694], [2.921653, 3.050642, 19.362929], [2.767127, -0.179784, 1.980415], [2.862429, 0.000143, 9.699745], [2.810718, 0.099253, 17.370341], [5.728716, 2.647285, 1.958799], [5.651571, 2.838143, 9.699745], [5.739598, 2.887669, 17.399216], [2.809164, 5.55295, 5.857239], [2.813571, 5.675857, 13.579643], [0.015575, 2.723366, 5.849637], [0.024429, 2.837857, 13.579643], [0.039821, 3.043416, 21.524909], [1.295014, 1.61964, 22.686609], [1.080197, 1.755893, 30.843591], [1.072873, 1.756387, 38.928532], [4.050169, 1.11703, 23.753745], [3.918197, 1.082107, 32.025719], [3.928969, 1.086623, 40.123282], [3.90443, 0.799721, 0.184652], [2.062219, 4.746886, 22.958287], [1.757803, 4.593893, 30.843591], [1.755004, 4.5876, 38.922638], [4.620172, 3.978975, 24.029591], [4.595803, 3.920107, 32.025719], [4.572869, 3.935724, 40.148315], [4.819647, 3.767539, 0.169966], [0.859364, 0.395607, 25.361649], [0.806085, 0.391867, 33.453698], [0.824545, 0.374917, 41.530611], [2.07498, 3.229374, 25.373883], [2.031915, 3.229867, 33.453698], [2.035049, 3.204037, 41.539519], [1.139301, 1.72458, 27.987433], [1.080197, 1.755893, 36.063806], [1.115069, 1.689027, 44.192271], [3.996953, 1.109025, 26.669248], [3.918197, 1.082107, 34.881677], [3.958928, 1.046455, 42.965023], [1.772244, 4.565261, 28.013975], [1.757803, 4.593893, 36.063806], [1.808407, 4.566758, 44.11923], [4.688792, 3.869657, 26.877097], [4.595803, 3.920107, 34.881677], [4.642596, 3.853752, 43.03021], [5.07908, 5.411811, 21.212261], [4.879034, 5.294112, 29.405974], [4.869915, 5.284133, 37.491785], [4.961095, 5.285011, 45.599918], [3.661166, 2.431237, 29.407017], [3.644085, 2.446133, 37.491785], [3.585325, 2.418709, 45.570524], [0.137162, -0.071432, 23.340027], [0.0, 0.0, 31.434655], [-0.000216, -0.00722, 39.513105], [2.871469, 2.857565, 23.365694], [2.838, 2.838, 31.434655], [2.83616, 2.831091, 39.514507], [2.895347, 2.809944, -0.006353], [0.035839, -0.006303, 27.377912], [0.0, 0.0, 35.472742], [0.042472, -0.044532, 43.544727], [2.878961, 2.838227, 27.383229], [2.838, 2.838, 35.472742], [2.834894, 2.784773, 43.545438], [2.994703, 5.37066, 25.2339], [2.939238, 5.346803, 33.453698], [2.951712, 5.323601, 41.546355], [5.606646, 2.496263, 25.389728], [5.574762, 2.508803, 33.453698], [5.56676, 2.482011, 41.535754], [2.812183, 0.393503, 21.389895], [2.73446, 0.322868, 29.424457], [2.736762, 0.329197, 37.491785], [2.732092, 0.261061, 45.616651], [0.118813, 3.170561, 29.374983], [0.101238, 3.167197, 37.491785], [0.079262, 3.096637, 45.603619]]}}, "run_times": ["r²SCAN relaxation of a strained layer in the DFT code, 4 runs (20 atoms): 45 to 85 s each on 16 vCPUs (AMD EPYC, Intel Xeon).", "r²SCAN bands and permittivity of a strained layer in the DFT code, 2 runs (20 atoms): 62 to 64 s each on 16 vCPUs (AMD EPYC).", "r²SCAN, HSE06, dielectric-dependent hybrid and spin–orbit levels of a strained layer in the DFT code, 2 runs (20 atoms): 99 to 160 s each on 16 vCPUs (AMD EPYC).", "r²SCAN relaxation of the superlattice (120 atoms): 807 s on 16 vCPUs (Intel Xeon)."]}